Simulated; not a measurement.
{"formula": "TaNb3N", "space_group": "P2/m", "property": "orbital make-up of the electronic states", "method": {"name": "r²SCAN, with Löwdin's projections of the states", "program": "our DFT code", "known_error": "In our tests on 61 crystals, our DFT code and VASP agreed within 0.05 eV on a centre and 1 point on a share nine times in ten, but another choice of orbitals often changes a share by 10 to 60% of itself, and typically moves a centre by 0.1 eV, or by 0.3 for an early metal's d and 0.7 for a metal's p."}, "notes": ["Our DFT code projects the states on free atoms' orbitals, made orthogonal by Löwdin's method, and our own script averages over energy, so counts and shares are approximate.", "A shell's centre is the mean energy of the middle 80% of its filled states, over all its element's atoms, and its marks are the means around their 10% and 90% points. Its count includes its share of the bonds, so a formally empty shell has one too.", "What a shell has below the lowest energy that is counted, as in the 2s bands of N, O and F, is left out, so its count can be short.", "Energies are from the Fermi level, and states are counted down to −12 eV. A shell may have gaps between its marks, so its centre is a mean and needn't be a level. Weight in a distant band can pull a mark far out, and the centre too.", "Densities of states are of both spins, and are converged to about 5%, except beside narrow peaks and in dips. Those at the Fermi level are averaged over about 0.1 eV, so beside a steep edge they take in its tail.", "The rest of the states lies in shells that aren't named, such as most elements' outer s, or in no orbital, as between the atoms. Most metals' empty p shells aren't projected on, so their neighbours' counts and shares take in part of that weight.", "These states are calculated without spin–orbit coupling, which would split Ta 5d."], "structure": {"cell": {"a": 2.983, "b": 4.602, "c": 5.833, "beta": 103.13}, "sites": [["Ta", "1a", 0, 0, 0], ["Nb", "1c", 0, 0, 0.5], ["Nb", "2n", 0.396, 0.5, 0.2369], ["N", "1f", 0, 0.5, 0.5]], "relaxed_in": "r²SCAN", "starting_structure": "a calculated one from the Alexandria database"}, "values": {"filled_shells": {"Ta 5d": {"electrons_per_atom": 3.9, "centre_eV": -1.76, "lower_mark_eV": -3.1, "upper_mark_eV": -0.5}, "Nb 4d": {"electrons_per_atom": 4.0, "centre_eV": -2.34, "lower_mark_eV": -5.9, "upper_mark_eV": -0.6}, "N 2p": {"electrons_per_atom": 4.0, "centre_eV": -5.99, "lower_mark_eV": -6.8, "upper_mark_eV": -3.6}}, "states_at_the_fermi_level_per_eV_per_atom": 0.51, "mean_states_per_eV_per_atom_in_ranges_from_the_fermi_level": {"−1.5 to 0 eV": 0.86, "−0.3 to 0 eV": 0.52, "0 to 0.3 eV": 0.55, "0 to 1.5 eV": 0.57}, "shares_at_the_fermi_level_percent": {"Nb 4d": 59, "Ta 5d": 28, "N 2p": 4, "the rest": 9}, "states_at_the_fermi_level_per_eV_per_atom_of_its_element": {"Ta 5d": 0.71, "Nb 4d": 0.51, "N 2p": 0.096}}, "ground_state": {"method": "r²SCAN", "program": "our DFT code", "energy_above_hull_meV_per_atom": 40, "magnetic_order": "none"}, "notes_on_the_results": {"notes": ["Within 1.5 eV of the Fermi level the density of states, per eV and atom and averaged over about 0.1 eV, is highest (1.06) at −1.25 eV. Within 1.5 eV of the Fermi level it is lowest (0.42) at +0.65 eV."]}, "run_times": {"this_property": ["Our DFT code, r²SCAN single point with density of states (5 atoms, 576 k-points, 3,864-point k-mesh for the density of states): 21 s on 16 vCPUs (Intel Xeon)."]}}